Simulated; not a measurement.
{"formula": "CdS", "space_group": "P6_3mc", "property": "an insulator's quasiparticle gap, as photoemission measures it", "method": {"name": "G₀W₀, starting from the crystal as relaxed in r²SCAN+rVV10", "program": "dft", "settings": {"start": "HSE06"}, "as_run": ["G₀W₀ from HSE06, by the DFT code, on the structure that r²SCAN+rVV10 relaxed in the DFT code, with the screening's full dependence on frequency and without spin–orbit coupling or phonons."], "by_quantity": ["band gap, least direct gap: G₀W₀ from HSE06"], "in_general": "One step of many-body perturbation theory corrects a starting functional's band edges for screened exchange and correlation. Excitons, phonons and spin–orbit coupling, which usually lower absorption edges, are left out. Started from r²SCAN it averaged 0.1 eV above 24 simple solids' measured gaps, and started from HSE06 0.3, scattering by 0.2. From r²SCAN, shallow filled d levels left gaps too narrow, by 1.4 eV in CuCl and 0.5 in ZnO, probably partly because our basis is incomplete. The DFT code calculates the quasiparticle levels. Our own scripts extrapolate them in plane waves and k-points, interpolate the corrections onto the crystal's denser bands, and for heavy atoms may estimate spin–orbit coupling from its effect in r²SCAN."}, "notes": ["G₀W₀ from HSE06, by the DFT code, on the structure that r²SCAN+rVV10 relaxed in the DFT code, with the screening's full dependence on frequency and without spin–orbit coupling or phonons."], "values": {"band_gap_by_G₀W₀_from_HSE06_in_eV": 2.75, "least_direct_gap_by_G₀W₀_from_HSE06_in_eV": 2.75, "excess_of_the_least_direct_gap_over_the_band_gap_by_G₀W₀_from_HSE06_in_eV": 0}, "structure": {"cell": {"a": 4.146, "c": 6.731}, "sites": [["Cd", "2b", "1/3", "2/3", 0], ["S", "2b", "1/3", "2/3", 0.3773]], "relaxed_in": "r²SCAN+rVV10", "starting_structure": "a measured one from the Crystallography Open Database"}, "notes_on_the_results": {"notes": ["Band gap by G₀W₀: 2.75 eV, direct, at Γ.", "In HSE06, G₀W₀'s two edge states lie 2.23 eV apart. With bare exact exchange in place of HSE06's exchange and correlation they would lie 8.0 eV apart, so screening takes back 5.3 eV. The quasiparticles' weights Z are 0.79 at the top and 0.83 at the bottom.", "Convergence: 108 k-points, with the screening and the empty bands cut off at 100 eV, give an unconverged 2.54 eV. Extrapolating the mesh, from 64 and 108 points, changes that by +0.02 eV. Extrapolating the basis, by runs with harder PAW files and cutoffs of up to 400 eV on a coarser mesh, from r²SCAN, and by a remainder that is fitted to higher cutoffs in small cells, changes it by +0.20 eV. The numerical error is about ±0.06 eV, mostly from the basis.", "Spin–orbit coupling changes r²SCAN's gap by under 0.02 eV."], "on_the_method": {"caveats": ["The numerical error is about ±0.06 eV, mostly from the basis."], "uncertainty_of_the_calculation": {"band gap": "0.06 eV"}}}, "run_times": {"this_calculation": ["G₀W₀@HSE06 quasiparticle energies with their ground state, 2 runs (4 atoms, 253 bands, 100 eV screening cutoff): 2.0 min (4×4×4 k-mesh) and 6.2 min (108 k-points) on 4 vCPUs (Intel Xeon).", "G₀W₀@r²SCAN quasiparticle energies with their ground state, 4 runs (4 atoms, 2×2×2 k-mesh): from 7 s (253 bands, 100 eV screening cutoff) to 10 min (1,846 bands, 400 eV screening cutoff) on 4 vCPUs (Intel Xeon), summing to 12 min.", "r²SCAN+rVV10 single point with band energies (4 atoms, 144 k-points, bands at 23 k-points): 5 s on 4 vCPUs (Intel Xeon).", "r²SCAN single point, 2 runs (4 atoms): 2 s (144 k-points) and 5 s (486 k-points) on 4 vCPUs (Intel Xeon).", "r²SCAN single point with band energies, 2 runs (4 atoms, 144 k-points): 3 s (bands at 3 k-points) and 7 s (bands at 64 k-points) on 4 vCPUs (Intel Xeon).", "r²SCAN+SOC single point with band energies (4 atoms, 144 k-points, with a search for the band edges over many further k-points): 9 s on 16 vCPUs (Intel Xeon).", "Together these used 87 vCPU-minutes."]}}